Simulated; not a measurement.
{"formula": "InVO4", "space_group": "Cmcm", "property": "the elastic constants, and the bulk, shear and Young's moduli, in a hybrid", "method": {"name": "small strains in a hybrid, starting from the crystal as relaxed in HSEsol", "program": "dft", "run_in": "HSEsol", "as_run": ["The DFT code strained the relaxed crystal in HSEsol. Its stresses are corrected for a coarse k-mesh by runs of r²SCAN."], "by_quantity": ["bulk modulus: HSEsol, Hill's mean"], "in_general": "The crystal is strained slightly along each independent direction, in the hybrid that relaxed it and its own magnetic order. Each cell's atoms are relaxed on a coarse k-mesh, and r²SCAN's change of stress on a fine one corrects for that, except in a magnetic or correlated insulator, or where a strain nearly closes r²SCAN's gap. The moduli are Hill's means at 0 K. The DFT code relaxes the crystal and each strained cell's atoms, and gives the stresses. Our own scripts combine them and fit the constants."}, "notes": ["The DFT code strained the relaxed crystal in HSEsol. Its stresses are corrected for a coarse k-mesh by runs of r²SCAN."], "values": {"bulk_modulus_in_GPa": 93, "shear_modulus_in_GPa": 47, "Young's_modulus_in_GPa": 122}, "structure": {"cell": {"a": 5.681, "b": 8.475, "c": 6.597}, "sites": [["In", "4a", 0, 0, 0], ["V", "4c", 0, 0.3588, 0.25], ["O", "8f", 0, 0.2472, 0.0474], ["O", "8g", 0.2429, 0.9735, 0.25]], "relaxed_in": "HSEsol", "starting_structure": "a measured one from the Crystallography Open Database"}, "notes_on_the_results": {"notes": ["Elastic constants in GPa (atoms relaxed under strains of about 1%, x along a and y in the plane of a and b): C₁₁ = 228, C₁₂ = 74.2, C₁₃ = 82.9, C₂₂ = 111, C₂₃ = 44.2, C₃₃ = 160, C₄₄ = 51.6, C₅₅ = 54.5, C₆₆ = 38.3.", "A polycrystal, by Hill's mean: bulk modulus 93.2 GPa, shear modulus 47.5 GPa, Young's modulus 122 GPa, Poisson's ratio 0.28.", "Held at the hybrid's lattice and not its own, and with its atoms relaxed, r²SCAN gives a bulk modulus of 93.7 GPa and a shear modulus of 45.6 GPa."]}, "run_times": {"this_calculation": ["r²SCAN relaxation in a fixed cell for the elastic constants, 7 runs (12 atoms, 128 k-points): from 7 s (5 steps) to 14 s (6 steps) on 16 vCPUs, summing to 66 s.", "HSEsol relaxation in a fixed cell for the elastic constants, 6 runs (12 atoms, 3×3×3 k-mesh): from 52 s to 2.4 min (both of those: 5 steps) on 16 vCPUs, summing to 7.8 min.", "r²SCAN single point for the elastic constants, 12 runs (12 atoms): from 6 s (3×3×3 k-mesh) to 18 s (128 k-points) on 4 vCPUs (Intel Xeon), summing to 2.1 min.", "Together these used 2.5 vCPU-hours."]}}